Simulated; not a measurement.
{"formula": "SrPbF4", "space_group": "P4/mmm", "property": "relaxed structure and formation energy", "method": {"name": "r²SCAN", "program": "dft", "known_error": "On oxides and halides in our tests, it missed measured formation enthalpies by 0.07 eV per atom and volumes by 1% on average. Its competing phases and elements may have used any of our builds. Put on one zero, their energies agreed within 0.13 meV per atom in nine of ten, but about one magnetic run in fifty ended in another state."}, "notes": ["A learned potential took the relaxation's first steps, and DFT finished it. No distortion of lower symmetry was looked for, except any that an order of spins or orbitals brings, so the crystal may be unstable against one.", "The values with spin–orbit coupling rest on a further run, with no atom moved. All the others leave it out. In our tests on four compounds of Pb, formation energies lay 0.12 eV per atom below measured enthalpies on average without the coupling, and 0.03 below with it.", "The hull is built from a list of measured and predicted phases of these elements, in the same method. Most of those were relaxed by a learned potential and then loosely by DFT, which in a few left the potential's cell as it was.", "Without spin–orbit coupling, which lowers free atoms of Tl, Pb, Bi and Po, the cohesive energy is too high.", "The formation energy is relative to fcc Sr (ferromagnetic in r²SCAN, unlike the real metal; the moments lower that metal by about 8 meV per Sr atom), fcc Pb and F₂ molecules.", "Without spin–orbit coupling, the gap in r²SCAN of a halide of Tl or Pb is typically about 10% too narrow.", "With spin–orbit coupling a gap in r²SCAN is usually too narrow, so it needn't be nearer the real one than the gap without."], "values": {"formation_energy_eV_per_atom": -3.4, "energy_above_hull_meV_per_atom": 0, "cohesive_energy_eV_per_atom": 4.75, "band_gap_eV": 4.75, "gap_is_direct": false, "least_direct_gap_eV": 5.45, "density_g_per_cm3": 6.13, "volume_Å3_per_atom": 16.74, "magnetic_order": "none", "formation_energy_with_spin_orbit_eV_per_atom": -3.336, "band_gap_with_spin_orbit_eV": 4.38, "least_direct_gap_with_spin_orbit_eV": 5.09, "dimensions_of_bonding": 3, "is_polar": false, "nearest_neighbours_Å": {"Sr–F": 2.52, "Pb–F": 2.56}, "neighbours": {"Sr": "8 F at 2.52 Å [SrF₈ cube]", "Pb": "8 F at 2.56 Å [PbF₈ cube]", "F": "2 Sr at 2.52 Å and 2 Pb at 2.56 Å"}, "lowest_mixture_of_other_formulas": [{"formula": "Sr2PbF6", "space_group": "Immm", "share_of_atoms": 0.5, "formation_energy_eV_per_atom": -3.681, "structure_is_from": "Alexandria"}, {"formula": "SrPb2F6", "space_group": "Immm", "share_of_atoms": 0.5, "formation_energy_eV_per_atom": -3.119, "structure_is_from": "OQMD"}], "energy_above_that_mixture_meV_per_atom": 0}, "structure": {"cell": {"a": 4.138, "c": 5.864}, "sites": [["Sr", "1a", 0, 0, 0], ["Pb", "1d", 0.5, 0.5, 0.5], ["F", "4i", 0, 0.5, 0.2442]], "relaxed_in": "r²SCAN", "before_relaxation": {"source": "a calculated one from the Open Quantum Materials Database", "space_group": "P4/mmm", "cell": {"a": 4.049, "c": 5.733}, "sites": [["Sr", "1a", 0, 0, 0], ["Pb", "1d", 0.5, 0.5, 0.5], ["F", "4i", 0, 0.5, 0.2428]]}}, "notes_on_the_results": {"notes": ["Through its 8 F, Sr shares edges with 4 Sr and 8 Pb. Through its 8 F, Pb shares edges with 8 Sr and 4 Pb.", "Another structure of this formula, one from OQMD in space group R-3m, lies 1 meV per atom above the crystal, which counts as a tie, and has nearly the same volume.", "No moments survive from a start with parallel spins.", "The band gap is indirect, from A to Z. The least direct gap lies at Z."]}, "run_times": {"relaxation_and_ground_state": ["The learned potential PET-MAD, first guess at the structure, which DFT may not use (6 atoms): 14 s on 4 vCPUs (AMD EPYC).", "r²SCAN single point, 2 runs (6 atoms): 4 s (64 k-points) and 7 s (96 k-points, spin-polarised) on 4 vCPUs (Intel Xeon).", "r²SCAN relaxation, 2 runs (6 atoms): 9 s (96 k-points, 5 steps) and 10 s (392 k-points, 2 steps) on 4 vCPUs (Intel Xeon).", "r²SCAN single point with band energies, 3 runs (6 atoms, 96 k-points): from 6 s (bands at 79 k-points) to 7 s (bands at 30 k-points) on 4 vCPUs (Intel Xeon), summing to 19 s.", "r²SCAN+SOC single point with band energies (6 atoms, 64 k-points, bands at 10 k-points): 12 s on 4 vCPUs (Intel Xeon).", "r²SCAN+SOC single point with band energies (6 atoms, 64 k-points, with a search for the band edges over many further k-points): 7 s on 16 vCPUs (Intel Xeon).", "Together these used 6.9 vCPU-minutes."]}}